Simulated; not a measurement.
{"film": "amorphous In–Ga–Zn oxide (In:Ga:Zn = 3:1:1)", "defect": "one F in place of an O", "series": "F atoms in place of O in amorphous In–Ga–Zn oxide (In:Ga:Zn = 3:1:1), from site to site", "method": "Plane-wave PAW DFT in our DFT code, at the one k-point (¼, ¼, ¼) and at the film's own fixed lattice. r²SCAN found the structures, with the middle of a smooth cutoff at 330 eV in the searches and then at 540 eV. HSE06, DD-PBE0 and HISS are single points at those structures, at 510 eV. DD-PBE0 has 1/ε∞ = 0.26 of exact exchange, by the film's calculated ε∞, and HISS is a double range-separated hybrid. An even number of electrons was relaxed without spin, and then tested for a lower magnetic state in r²SCAN, but not in the hybrids. \"HSE06, relaxed\" is no single point, but has each structure converged again in HSE06. At each charge DFT relaxed starting structures about the site. Where a first round of those gave a form of the wanted sort, with an even number of electrons, a learned potential proposed more. The lowest form of that sort was taken, which needn't be the lowest in the cell. Where hops were searched, it then settled, step by step, into any lower minimum that it reaches with its charge kept, either over less than 0.2 eV or, if that minimum is no hop away, by a way no higher than its lowest hop. The film wasn't annealed about it. At +1 it's the ion F⁻ at the chosen O's site, or within 2.5 Å of it. At −1, r²SCAN searched for a form that traps two further electrons on metals, of which one lies within 4.2 Å of that site or of the ion. Where there is none, or the level (+1/−1) lies over the conduction edge, it's a shallow donor as far as this search shows, and any such trap is at most metastable. Its starts had the ion at or beside its site, so that form and level are for an ion that has had no time to diffuse away. Parting into a neutral vacancy and a distant ion is often lower, and is estimated apart, where both were calculated. That adds the vacancy's formation energy to that of the added ion that is its cell's lowest in r²SCAN, with no interaction or barrier. Charge 0 wasn't searched, since all three traps of one electron that we tested gave it to the band in a larger cell. A formation energy has the Fermi level at the same method's conduction edge, counts F from ½F₂ and O from ½O₂ at rest, and has Kumagai and Oba's correction for a charge's images. A level (q/q′) is the Fermi level at which those charges' lowest forms tie. Unless they say otherwise, levels are counted from the same method's conduction edge in the perfect cell, with its atoms at rest, so a positive one is in the band. The valence edge is that cell's highest filled level, and a level under it means that the holes would rather be in the band. Two charges' forms may lie at different places, and what is calculated from both then includes the energy of that move. The edges are from a 2×2×2 mesh through Γ. Electrons that spread over more than a quarter of the atoms are the band's, and give no value. Atoms' charges and spins, lengths and harmonic wavenumbers are r²SCAN's, the last with all but the defect's own atoms held. A free energy adds the ideal gases, those atoms' modes and an O₂'s spin states, less the chosen O's three modes for each O of the film that those atoms include or replace, and no other change in the film's vibrations or edges. To see whether the glass itself had relaxed, each of r²SCAN's forms was undone and relaxed, which can miss a gain. A form one hop away wasn't, and may include one. It's the end of a hop that was recorded, and others may end lower. In, Ga and Zn count as bonded to O, F or N within 2.65, 2.35 and 2.5 Å, and to Cl within 0.35 more. Two anions are bonded within 2.1 Å, or 2.3 with Cl. A metal's count of O leaves out an added O₂. Its bond to O is broken or made if it passes that length by 0.15 Å on both sides. Coordinates are in Å from the middle of the defect's anions, or from the O that has most of a lone hole, as are a form's distances to the chosen site and to other forms. The film's change leaves out any atom that is added or taken out, with its bonds.", "film's_making": "The film is modelled by 8 cubic, periodic and stoichiometric cells of 168 atoms, with no surface and no hydrogen of their own. A learned potential cooled each from a melt, at 10 K/ps from 1,900 to 700 K, at no pressure. r²SCAN relaxed the cells to zero pressure, though a cube keeps a shear stress of about 1 GPa, and aged them: it put a vacancy (neutral, and +2) or a proton at each O, or a hydride beside each metal atom, relaxed, undid that and relaxed again, and kept any form that was over 0.04 eV lower with no O–O or metal–metal bond. A wider search can still find lower ones. A sputtered or ALD film isn't made so, and its structure may differ.", "known_errors": "At 30 sites of ten such defects in three compositions, r²SCAN's search was repeated with up to twice the starts and other random shakes. Of their 55 forms, 51 kept their energy within 0.05 eV. The other four differed by 0.3 to 0.5 eV (20 to 35% of r²SCAN's mean gap), two each way, so a search can miss a lower form. The two that fell were among the five traps beside F or Cl, so the level (+1/−1) may well be too high, there by 0.15 eV. In cells four times as large, relaxed again in r²SCAN at the lower cutoff and with no new search, 55 formation energies moved by 0.13 eV, and 39 levels by 0.12 (root mean squares; both about 9% of that gap). Those of charged added O, of two holes and of two trapped electrons moved by up to 0.5. At the same structures, 16 r²SCAN levels differed in VASP by 0.04 eV, and 47 formation energies by 0.08 (root mean squares; 3 and 6% of that gap). From each method's conduction edge, 27 two-electron levels of added O, and of N, F or Cl in an O's place, lay on average 0.60 eV higher in r²SCAN than in the RPA with G₀W₀'s edge, and 0.42 higher in HSE06 (20 and 14% of G₀W₀'s gap). DD-PBE0's and HISS's differed from the RPA's by 2 and 4% of it (root mean squares).", "lab_check": "No energy or level of this defect in an amorphous film was compared with a measurement, so those and their trends with composition are unchecked. In crystals, the enthalpies of making ZnF₂ and GaF₃ from their metals' oxides and F₂, with O₂ given off, were compared with measured ones, at 298 K and with r²SCAN's harmonic modes. HSE06's were 2.5% off (0.05 eV for each F; a root mean square), within our bar of 0.2 eV, r²SCAN's and DD-PBE0's 3%, and HISS's 6%. In crystalline In₂O₃ and ZnO, r²SCAN's search found no form that traps further electrons. That agrees with measured films of In₂O₃ and (Mg,Zn)O, in which F is a shallow donor, though most of their F gives no carrier. HSE06's gap of amorphous InGaZnO₄ is 21% under measured ones, and DD-PBE0's and HISS's are 8 to 9% over.", "cell": {"atoms": "In42 Ga14 Zn14 O98", "side_Å": 13.0, "film's_density_g/cm³": 6.27}, "site": "cell 3, site 136 (In3Ga), an O that was chosen at random, apart from its cell's others", "that_O_in_the_perfect_film": {"its_metals_(and_how_many_O_each_has)": "Ga at 1.87 Å (5 O), In at 2.18 Å (5 O), In at 2.25 Å (6 O), In at 2.30 Å (5 O)", "Bader_charge_e": -1.31, "electron's_potential_energy_over_the_mean_at_O_eV": -0.34, "atoms_within_3.5_Å_of_it_xyz": "O 0.00 0.00 0.00; Ga 0.81 -0.43 1.64; In 1.86 0.38 -1.08; In -0.59 -1.81 -1.21; In -0.65 2.20 0.23; O 2.65 -0.20 0.74; O -1.01 -0.63 2.55; O 1.48 2.43 -0.12; O 1.57 -1.64 -1.74; O -1.66 -0.28 -2.42; O -2.59 1.30 0.70; O 1.15 1.18 2.57; O -2.48 -1.94 -0.08; O -1.40 2.35 -1.72; In -2.86 -0.64 1.51; O 1.28 1.43 -2.71; O 1.19 -2.09 2.36"}, "cell's_gap_eV": {"r²SCAN": 1.14, "HSE06": 2.22, "DD-PBE0": 3.01, "HISS": 3.12, "HSE06, relaxed": 2.33}, "calculated_static_permittivity_in_the_correction": 13.9, "charges": [{"charge": "+1", "starting_structures": "25", "it_is": "a fluoride ion", "its_anions": [{"atom": "F", "its_metals_(and_how_many_O_each_has)": "Ga at 1.97 Å (4 O), In at 2.29 Å (5 O), In at 2.52 Å (4 O), In at 2.61 Å (5 O)", "Bader_charge_e": -0.81}], "from_the_chosen_site_Å": 0.12, "film's_change": {"furthest_move": "O by 0.82 Å", "move_over_0.5_Å": "4 O and 1 Zn", "bonds_broken": "1 In–O and 2 Zn–O", "bonds_made": "3 In–O, 1 Ga–O and 1 Zn–O"}, "atoms_within_3.5_Å_xyz": "F 0.00 0.00 0.00; Ga 0.87 -0.51 1.69; In -0.48 -1.82 -1.31; In -0.53 2.46 0.19; O 2.45 -0.49 0.68; In 2.30 0.37 -1.19; O -0.90 -0.62 2.52; O 1.59 2.36 -0.12; O -2.37 1.40 0.75; O -1.61 -0.27 -2.36; O 1.66 -1.60 -1.82; O -2.34 -1.90 -0.08; O 1.29 1.13 2.56; In -2.79 -0.57 1.47; O -1.31 2.40 -1.73; O 1.36 1.37 -2.69; O -0.19 -3.41 0.00", "its_own_atoms'_wavenumbers_cm⁻¹": [372, 254, 236], "formation_energy_eV": {"r²SCAN": -1.03, "HSE06": -0.8, "DD-PBE0": -0.45, "HISS": -0.33, "HSE06, relaxed": -0.75}, "of_which_the_images'_correction_in_r²SCAN_eV": 0.08, "to_add_for_a_free_energy_eV": {"against": "1 bar of F₂ and 0.2 bar of O₂", "100 °C": -0.07}}, {"charge": "−1", "starting_structures": "31, of which 31 shared their charge with a band, or had no bond to hold it", "no_form": "r²SCAN found none here, and the hybrids weren't tried."}], "levels_from_the_conduction_edge_eV": "None was found: in r²SCAN no form kept further electrons at the defect, so there it's probably a shallow donor.", "formation_energy_of_this_site's_bare_vacancy,_before_any_settling_elsewhere,_by_charge_eV": {"+2": {"r²SCAN": 3.74, "HSE06": 3.88, "DD-PBE0": 4.6, "HISS": 5.05, "HSE06, relaxed": 3.97}, "0": {"r²SCAN": 4.05, "HSE06": 3.71, "DD-PBE0": 3.73, "HISS": 4.01, "HSE06, relaxed": 3.7}}, "energy_of_filling_it_from_½F₂,_with_electrons_at_the_conduction_edge_eV": {"from charge 0 to +1": {"r²SCAN": -5.09, "HSE06": -4.5, "DD-PBE0": -4.18, "HISS": -4.34, "HSE06, relaxed": -4.45}, "from charge +2 to +1": {"r²SCAN": -4.78, "HSE06": -4.67, "DD-PBE0": -5.05, "HISS": -5.38, "HSE06, relaxed": -4.72}}, "if_it_parts_into_that_vacancy_and_a_distant_ion": {"added_ions_compared_in_this_cell": 2, "formation_energy_of_the_lowest_at_−1_eV": {"r²SCAN": -2.98, "HSE06": -2.9, "DD-PBE0": -3.26, "HISS": -3.53, "HSE06, relaxed": -2.93}, "its_sum_with_the_neutral_vacancy's_eV": {"r²SCAN": 1.08, "HSE06": 0.81, "DD-PBE0": 0.47, "HISS": 0.48, "HSE06, relaxed": 0.77}, "level_(+1/−1)_with_that_sum,_from_the_conduction_edge_eV": {"r²SCAN": 1.05, "HSE06": 0.8, "DD-PBE0": 0.46, "HISS": 0.41, "HSE06, relaxed": 0.76}}, "notes": ["At charge +1, this is the form into which it settled while its hops were searched, 0.12 eV under the first search's lowest in r²SCAN. "], "note_on_the_runs": "A run of rough relaxations has up to four, with the time of all and the steps of the longest.", "run_times": ["rough r²SCAN relaxations of a search, in our DFT code, 24 runs (168 atoms): 103 to 1,070 s each on 4 vCPUs (AMD EPYC, Intel Xeon).", "relaxations with a learned potential, and not DFT (168 atoms): 7 s on one shared H100.", "r²SCAN relaxation and single point, in our DFT code, 5 runs (168 atoms): 180 to 353 s each on 8 vCPUs (AMD EPYC, Intel Xeon).", "single points in HSE06, DD-PBE0, HISS, with the search for lower states, in our DFT code, 2 runs (168 atoms): 40 to 43 s each on one H100.", "HSE06 relaxation and single point, in our DFT code, 2 runs (168 atoms): 30 to 34 s each on one H100.", "r²SCAN force constants by finite differences, in our DFT code, 3 runs (168 atoms): 198 to 369 s each on 8 vCPUs (AMD EPYC).", "the molecule F₂ in each method, with its modes, in our DFT code (2 atoms): 148 s on 8 vCPUs (AMD EPYC).", "the molecule O₂ in each method, in our DFT code (2 atoms): 46 s on one H200.", "rough r²SCAN relaxations of a search, in our DFT code (168 atoms): 112 s on 8 vCPUs (Intel Xeon).", "single points in HSE06, DD-PBE0, HISS, with the search for lower states, in our DFT code (168 atoms): 48 s on one H200.", "HSE06 relaxation and single point, in our DFT code (168 atoms): 31 s on one H200.", "single points in r²SCAN, HSE06, DD-PBE0, HISS, with the search for lower states, in our DFT code (168 atoms): 135 s on one H200.", "single points in HSE06, with the search for lower states, in our DFT code (168 atoms): 39 s on one H200."]}